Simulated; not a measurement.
{"formula": "Ba2Pd6GaBi", "space_group": "C2/m", "property": "optical response and colour of a metal", "method": {"name": "r²SCAN", "program": "dft", "known_error": "In our tests on 21 metals, its reflectance near 633 nm missed the measured one by 4 percentage points in the median, but by 19 to 28 in copper, TiN and AuAl₂, and in an earlier test by 38 in VN."}, "notes": ["The spectrum is that of independent particles, without local fields or spin–orbit coupling. The free electrons' damping isn't calculated, but taken as 0.1 eV. The transitions between bands are smeared by 0.1 eV, and their lifetimes, which would smooth peaks and dips, are left out.", "A reflectance is a flat surface's at normal incidence, and the colour is that of its mirror reflection in daylight. They and ε are means over polarisations. The film is free-standing and has that mean ε, and the sunlight is AM1.5G. The sphere is far smaller than the wavelength, and a value for a range is a mean over photon energy.", "The lowest plasmon is taken as the first energy at which ε₁ rises through zero with an ε₂ under 2, or under 5 if that zero is sharp. The strongest peak of energy loss can lie far higher. Over 8 eV ε₁ often grazes zero, so the plasmon can be many eV wide, and another zero could have counted. Its energy hasn't been tested against measurement."], "structure": {"cell": {"a": 12.433, "b": 5.736, "c": 8.676, "beta": 130.39}, "sites": [["Ba", "4i", 0.2583, 0, 0.7154], ["Pd", "4i", 0.2438, 0, 0.1072], ["Pd", "8j", 0.0274, 0.2412, 0.7857], ["Ga", "2a", 0, 0, 0], ["Bi", "2d", 0, 0.5, 0.5]], "relaxed_in": "r²SCAN", "starting_structure": "a calculated one from the Alexandria database"}, "values": {"unscreened_plasma_energy_of_free_electrons_eV": 2.61, "least_unscreened_plasma_energy_over_polarisations_eV": 1.91, "polarisation_of_plasmon_and_onset": "in the direction in which the crystal conducts best", "lowest_plasmon_eV": 21.09, "interband_onset_eV": null, "reflectance_percent": {"450 nm": 54, "550 nm": 53, "633 nm": 51, "650 nm": 50}, "permittivity_at_633_nm": {"ε1": 2.7, "ε2": 19}, "interband_ε2": {"0.5 eV": 34, "0.75 eV": 32, "1 eV": 26, "1.25 eV": 20, "1.5 eV": 19, "2 eV": 19, "3 eV": 8.7, "5 eV": 4.5}, "colour_CIELAB": {"L*": 78, "a*": -1, "b*": -1, "C*": 1}, "sunlight_absorbed_by_an_opaque_piece_percent": 47, "daylight_through_a_10_nm_film_percent": 25, "width_of_hyperbolic_range_eV": 0.0, "absorption_of_a_small_sphere_in_water_um2_per_um3": {"400 to 700 nm": 20, "700 to 1350 nm": 6.2}, "mean_interband_ε2_from_800_to_2500_nm": 26}, "ground_state": {"method": "r²SCAN", "program": "dft", "energy_above_hull_meV_per_atom": 65, "magnetic_order": "none"}, "notes_on_the_results": {"notes": ["The free electrons' plasma energy is 2.61 eV (2.9 along b, 2.9 nearly perpendicular to the ab plane and 1.9 at 9° from a). The plasmon is given for light polarised in the direction in which the crystal conducts best. That polarisation's ε₁ first rises through zero at 0.74 eV, but with an ε₂ of 28 that is too damped to count as a plasmon. The lowest zero that is sharp, or has little loss, is the plasmon at 21.09 eV.", "For light polarised in the direction in which the crystal conducts best, the ε₂ of the transitions between bands is already over 1 at 0.3 eV, the lowest energy that is looked at, so no onset is given. A clear window, in which it stays under 1 just above the plasmon, is looked for only where the plasmon lies under 5 eV.", "At 633 nm, by axis, ε is −0.15 + 19i at 9° from c, 3.1 + 17i along b and 5.2 + 21i nearly perpendicular to the bc plane. Depending on the polarisation, the reflectance runs from 48 to 53%, a contrast of 4 points by the unrounded values.", "The absorption of a small sphere of it in water has no strong, clear peak between 0.5 and 5 eV, but rises to 78 μm² per μm³ by 5 eV. The sphere's plasmon needs ε₁ near −3.5 and a small ε₂.", "From 4.88 eV to 8 eV, the highest that is looked at, ε₁ is negative for one polarisation and positive for another, and that is the widest of several such stretches. But to count as hyperbolic it has to be larger in size than ε₂ in both, and no such range is 0.05 eV wide. Within that stretch it comes nearest at 6.16 eV, where ε is −1.0 + 3.6i at 8° from c and 0.57 + 3.8i along b."]}, "run_times": {"this_property": ["r²SCAN single point with independent-particle optics (10 atoms, 288 k-points, 144-point k-mesh for the optics, 185 bands, k·p interpolation between the k-points): 46 s on 16 vCPUs (AMD EPYC)."]}}